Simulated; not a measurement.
{"formula": "BaMgIrO6", "space_group": "P312", "property": "refractive index and optical absorption", "method": {"name": "r²SCAN by independent particles, moved to HSE06's gap, without excitons, local fields, phonons or spin–orbit coupling", "program": "dft", "known_error": "In our test on PbTe, whose gap spin–orbit coupling nearly closes, this method falsely made it a solar cell of 28% efficiency."}, "notes": ["Spin–orbit coupling, which is left out, may change the gap and this spectrum.", "The onsets share the error of HSE06's gap. In our one test on a magnet of a 4d or 5d metal HSE06's gap was about 2 eV wider than the measured one, and in 44 magnetic insulators of 3d metals it missed by 0.7 eV on average.", "The remaining notes are on the crystal's structure and ground state.", "With spin–orbit coupling a gap in r²SCAN is usually too narrow, so it needn't be nearer the real one than the gap without.", "The magnetic orders were compared without spin–orbit coupling, which is strong on Ir, and can change which is lowest.", "r²SCAN can choose the wrong magnetic order, or give one to a crystal that really has none."], "caution": "Some of these results are doubtful; see the notes after them.", "structure": {"cell": {"a": 5.275, "c": 5.582}, "sites": [["Ba", "1a", 0, 0, 0], ["Mg", "1d", "1/3", "2/3", 0.5], ["Ir", "1f", "2/3", "1/3", 0.5], ["O", "6l", 0.4047, 0.0252, 0.6942]], "relaxed_in": "r²SCAN", "starting_structure": "a calculated one from the Alexandria database"}, "values": {"refractive_index_at_long_wavelengths": 2.75, "electronic_permittivity": 7.55, "refractive_index_at_589_nm": 1.96, "refractive_index_at_589_nm_by_polarisation": {"across c": 1.94, "along c": 2.01}, "birefringence_at_long_wavelengths": 0.115, "birefringence_at_589_nm": 0.513, "abbe_number": null, "onset_of_direct_absorption_at_1_per_μm_eV": 1.3, "onset_above_band_gap_eV": 0.16, "onset_of_direct_absorption_at_10_per_μm_eV": 1.41, "direct_absorption_at_589_nm_per_μm": 11, "efficiency_of_an_ideal_solar_cell_0.5_μm_thick_by_direct_absorption_percent": 27.6}, "ground_state": {"method": "r²SCAN", "program": "dft", "energy_above_hull_meV_per_atom": 162, "magnetic_order": "antiferromagnetic"}, "notes_on_the_results": {"notes": ["Spin–orbit coupling takes much of r²SCAN's gap, so this spectrum, which lacks it, may be far from the real one.", "Every transition is moved up by 1.10 eV, which makes the least direct gap 1.30 eV, as in HSE06. The band gap in HSE06 is 1.14 eV, and without phonons nothing is absorbed between the two.", "The transition across r²SCAN's least direct gap is forbidden or nearly so: its Kane energy 2|p|²/m is under 0.01 eV. No transition at that point up to 3.0 eV higher has a mean Kane energy of 1 eV.", "The polarisations' onsets lie close together: their spread, from where one reaches 1 per μm to where all do, is 0.04 eV.", "Up to 8 eV, the mean ε₂, smoothed by 0.1 eV, has peaks of 7.2 at 1.5 eV, 13 at 3.3 eV, 3.0 at 5.0 eV and 1.1 at 6.7 eV.", "Light of 589 nm lies above the direct gap, so the index there is the real part of a complex one, which we haven't tested and which can change fast with the wavelength. The mean index rises by 0.1361 from 656 to 486 nm, for an Abbe number of 7.3, which doesn't count, since the crystal absorbs at or near those wavelengths.", "Sunlight (AM1.5G) offers 43.0 mA/cm² above the band gap of 1.14 eV, of which a film 500 nm thick on a mirror, with no reflection at its front, absorbs 35.7 by direct transitions. With only the radiative loss of a perfect absorber with that gap, a film's efficiency would be 27.6%. That is as uncertain as the absorption near the edge.", "The shift exceeds the gap that it corrects, so the strength of the absorption near the edge is uncertain. Where that absorption is strong, the index is uncertain too, even at long wavelengths. In a magnet one shift for all transitions is crude, and those within an ion's own shell, which colour many such crystals, are missing. Its magnetic order, with its orbitals, has less symmetry than the given structure, and so adds to any difference between polarisations. Domains, or warmth, would average that part out. If p, d or f levels of Ir form a band edge, spin–orbit coupling mixes them, which can brighten a weak or forbidden transition, though not one that parity forbids.", "The order of its spins splits polarisations that the given structure makes alike, so the spread of the onsets is unsure, and the birefringence may owe something to that order.", "HSE06 can hold up moments and open a false gap in a compound of a 4d or 5d metal that is really a metal, as many ruthenates and molybdates are.", "The remaining notes are on the crystal's structure and ground state.", "Without a U, the gap in r²SCAN of a compound with moments on an open d shell can be several times too narrow."]}, "run_times": {"this_property": ["HSE06 single point with band energies (18 atoms, 36 k-points, bands at 4 k-points, spin-polarised): 13 min on 16 vCPUs (AMD EPYC).", "r²SCAN single point with independent-particle optics (18 atoms, 500 k-points, 150 bands, k·p interpolation between the k-points, spin-polarised): 2.5 min on 16 vCPUs (AMD EPYC).", "r²SCAN single point with independent-particle optics (18 atoms, 500 k-points, 1 k-point for the optics, 42 empty bands, spin-polarised): 2.4 min on 16 vCPUs (AMD EPYC).", "Together these used 4.8 vCPU-hours."]}}